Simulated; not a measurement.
{"formula": "Tl2U2HfSe6", "space_group": "C2/m", "property": "effective masses", "method": {"name": "r²SCAN+rVV10 without spin–orbit coupling or phonons, as the bare bands' conductivity masses, averaged over each edge's carriers at 300 K", "program": "The DFT code and BoltzTraP2 26.3.1", "known_error": "We have no test on magnets or on f bands, whose masses depend strongly on the functional."}, "notes": ["A carrier's mass is the harmonic mean over directions.", "The distance to the next band is the least at one k-point, among the states within 0.1 eV of the edge.", "The masses are averaged over magnetic domains.", "A density-of-states mass is that of one band with both spins which would hold as many carriers.", "The moments are held in their order, which a real crystal may have lost at 300 K. Another order, even of nearly the same energy, can halve or double a heavy mass.", "In reality an actinide's 5f bands are much changed by spin–orbit coupling and by correlation, which are left out, so the figures for any edge that is made of them are only a rough guide.", "Coordinates of k are in the reciprocal axes of the conventional cell.", "The remaining notes are on the crystal's structure and ground state.", "A partly filled 5f shell has several states in r²SCAN, and a calculation can end in one that is up to 0.1 eV per atom above the lowest, with another gap and another ranking of the magnetic orders.", "The ground state's moments on uranium are the spins alone, without the orbital moments that spin–orbit coupling brings. The real moments on uranium, and their order, may be quite different, or they may vanish.", "r²SCAN puts the filled 5f levels of uranium too high and the empty ones too low, so the real gap may be much wider than r²SCAN's.", "With spin–orbit coupling a gap in r²SCAN+rVV10 is usually too narrow, so it needn't be nearer the real one than the gap without.", "r²SCAN+rVV10 can choose the wrong magnetic order, or give one to a crystal that really has none."], "caution": "Some of these results are doubtful; see the notes after them.", "structure": {"cell": {"a": 7.105, "b": 12.203, "c": 8.078, "beta": 107.58}, "sites": [["Tl", "4g", 0, 0.1723, 0], ["U", "4h", 0, 0.3332, 0.5], ["Hf", "2c", 0, 0, 0.5], ["Se", "4i", 0.237, 0, 0.2928], ["Se", "8j", 0.2273, 0.1543, 0.7056]], "relaxed_in": "r²SCAN+rVV10", "starting_structure": "a calculated one from the Alexandria database"}, "values": {"electron_mass_mₑ": 0.42, "electron_masses_by_direction_mₑ": {"along b": 0.21, "along a": 0.46, "normal to the ab plane": 3.8}, "electron_density_of_states_mass_mₑ": 0.67, "effective_density_of_conduction_states_at_300_K_per_cm3": 1.4e+19, "conduction_bottom_at": "zone-boundary point k = (0, 1, 0)", "distance_to_the_next_conduction_band_of_its_spin_eV": 0.18, "distance_to_the_conduction_bottom_of_the_other_spin_eV": 0.3, "hole_mass_mₑ": 1.4, "hole_masses_by_direction_mₑ": {"along a": 0.86, "along b": 0.97, "normal to the ab plane": 45}, "hole_density_of_states_mass_mₑ": 1.9, "effective_density_of_valence_states_at_300_K_per_cm3": 6.7e+19, "valence_top_at": "Γ", "distance_to_the_next_valence_band_of_its_spin_eV": 0.0, "distance_to_the_valence_top_of_the_other_spin_eV": 1.44}, "ground_state": {"method": "r²SCAN+rVV10", "program": "dft", "energy_above_hull_meV_per_atom": 44, "magnetic_order": "ferromagnetic", "kind_of_order_is_decided_in_this_method": false}, "notes_on_the_results": {"notes": ["Spin–orbit coupling, which is left out, takes much of r²SCAN+rVV10's gap, so the real masses may be far from these, and even several times lighter.", "The gap of these bands, 0.11 eV, is well under HSE06's, 0.68, so a light band's mass is probably too light.", "The remaining notes are on the crystal's structure and ground state.", "The magnetic order is undecided, since an order that lay near or below parallel spins in rougher runs has no final run on this structure."]}, "run_times": {"this_property": ["r²SCAN+rVV10 single point with band energies, 5 runs (11 atoms, 144 k-points, spin-polarised): from 34 s (bands at 92 k-points) to 95 s (bands at 305 k-points) on 16 vCPUs, summing to 4.7 min.", "BoltzTraP2, band interpolation and Boltzmann transport (11 atoms, 9 bands, 622 irreducible k-points): 8 s on 4 vCPUs (Intel Xeon).", "Together these used 75 vCPU-minutes."]}}